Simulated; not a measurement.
{"formula": "MnS2", "space_group": "P-3m1", "property": "magnetic ground state among collinear orders", "method": {"name": "r²SCAN+rVV10", "program": "dft", "known_error": "On insulators without a U in our tests, it told rightly whether a magnet has a net moment or is an antiferromagnet in 124 of 135, missed measured ordered moments by 0.4 μB on average, and gave an order to 9 of 22 that really have none. Its competing phases and elements may have used any of our builds. Put on one zero, their energies agreed within 0.13 meV per atom in nine of ten, but about one magnetic run in fifty ended in another state."}, "notes": ["The moments are spins alone, and a site's is that within a sphere whose radius is about 0.4 of its atom's shortest bond.", "Without a U, the gap in r²SCAN+rVV10 of a compound with moments on an open d shell can be several times too narrow."], "caution": "Some of these results are doubtful; see the notes after them.", "structure": {"cell": {"a": 3.334, "c": 5.682}, "sites": [["Mn", "1a", 0, 0, 0], ["S", "2d", "1/3", "2/3", 0.2323]], "relaxed_in": "r²SCAN+rVV10", "starting_structure": "a calculated one from the Open Quantum Materials Database"}, "values": {"magnetic_order": "antiferromagnetic", "kind_of_order_is_decided_in_this_method": false, "net_moment_μB_per_formula_unit": 0.0, "site_moments_μB": {"Mn": [2.92, -2.92], "S": [0.12, -0.12, 0.02, -0.02]}, "list_of_orders": [{"order": "spins opposed in none of the Mn–Mn pairs at 3.36 Å and half at 5.63 Å", "energy_meV_per_magnetic_atom": -0.2}, {"order": "spins opposed in none of the Mn–Mn pairs at 3.36 Å and all at 5.63 Å", "energy_meV_per_magnetic_atom": -0.1}, {"order": "parallel spins", "energy_meV_per_magnetic_atom": 0}, {"order": "the ground state's order (spins opposed in 1/3 of the Mn–Mn pairs at 3.36 Å and all at 5.63 Å)", "energy_meV_per_magnetic_atom": 4.5}]}, "ground_state": {"method": "r²SCAN+rVV10", "program": "dft", "energy_above_hull_meV_per_atom": 0}, "notes_on_the_results": {"notes": ["The lowest orders lie so close that the rougher and the final runs rank them differently, so the kind of order isn't decided.", "By their coarse meshes of k-points, the list's energies can be several meV off.", "Spins are opposed in 1/3 of the Mn–Mn pairs at 3.33 Å. The spins form (012) layers 2.0 Å apart, two up and two down.", "This is the lowest state found from nine collinear starts. The list's distances and energies, per Mn, are from rougher runs with fewer k-points, on the structure relaxed from parallel spins. With the two compared states relaxed and with the full k-points, this state lies 1.2 meV per Mn below parallel spins. The order that is lowest in the list ends 1.2 meV per Mn above this one. The list leaves out further states, from +4.9 up.", "By our own fit to the orders' energies, the couplings compete. So a non-collinear order, which this search leaves out, may be lower on the undistorted crystal, although this order's distortion can make up for that.", "In its magnetic order, a distortion strains the crystal by up to 0.5% and shifts atoms by up to 0.02 Å, which is averaged out in the structure that is given."]}}